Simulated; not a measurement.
{"formula": "GeI2", "space_group": "P6_3mc", "property": "piezoelectric response", "method": {"name": "r²SCAN+rVV10, from the Berry phases and stresses of strained cells, the Born charges and the vibrations at Γ, at 0 K, with the response to a field in r²SCAN", "program": "our DFT code", "known_error": "In our tests of r²SCAN on three crystals like wurtzite, d₃₃ was 2 to 20% from the measured one, and a soft crystal's coefficients, or those whose electrons' and atoms' parts largely cancel, can be much further off."}, "notes": ["The coefficients are the independent ones of one domain, in Voigt's notation, with x along a and y in the plane of a and b. e is for a held strain, and d for a free crystal. Both change sign in the inverted crystal.", "The values leave out spin–orbit coupling.", "The remaining notes are on the crystal's structure and ground state.", "The gap of a halide in r²SCAN+rVV10 is typically 25 to 35% too narrow, by our tests.", "With spin–orbit coupling a gap in r²SCAN+rVV10 is usually too narrow, so it needn't be nearer the real one than the gap without."], "caution": "Some of these results are doubtful; see the notes after them.", "structure": {"cell": {"a": 4.22, "c": 13.831}, "sites": [["Ge", "2b", "1/3", "2/3", 0], ["I", "2a", 0, 0, 0.1265], ["I", "2b", "1/3", "2/3", 0.3735]], "relaxed_in": "r²SCAN+rVV10", "starting_structure": "a calculated one from the Materials Cloud three-dimensional crystals database, as copied in the data set Massive Atomic Diversity"}, "values": {"largest_longitudinal_e_C_per_m2": 0.15, "largest_longitudinal_d_pC_per_N": null, "largest_shear_d_pC_per_N": null, "size_of_hydrostatic_d_pC_per_N": 0.5, "largest_longitudinal_g_mV_m_per_N": 41.8, "largest_thickness_coupling_k2_percent": 0.3, "largest_shear_thickness_coupling_k2_percent": null, "largest_clamped_film_e31f_C_per_m2": 0.22, "largest_harvesting_figure_GPa": 0.15, "e_C_per_m2": {"e15": 0.19, "e31": 0.01, "e33": 0.01}, "d_pC_per_N": null, "elastic_constants_GPa": {"C11": 43.7, "C12": 12.6, "C13": 8.4, "C33": 24.0, "C44": 6.4}}, "ground_state": {"method": "r²SCAN+rVV10", "program": "our DFT code", "energy_above_hull_meV_per_atom": 0, "magnetic_order": "none"}, "repeats": [{"of": "piezoelectricity", "report": ["Where the record gives no value, any figure that this repeat has for it isn't a value either.", "VASP relaxed the crystal again, and strained it with its atoms held, for the stress, the forces and the Berry phase in r²SCAN+rVV10. Its vibrations at Γ and Born charges then give the atoms' shifts and what they add. The electronic permittivity, on which k² and g rest in part, is our DFT code's.", "Piezoelectric stress coefficients, with x along a and y in the plane of a and b: e₁₅ = 0.25, e₃₁ = 0.01 and e₃₃ = 0.01 C/m². Strain coefficients, for a free crystal: d₁₅ = 42.6, d₃₁ = 0.1 and d₃₃ = 0.6 pC/N. In the same axes, an inverted copy of the crystal has the opposite signs.", "Elastic constants, with the atoms free and no field: C₁₁ = 43.2, C₁₂ = 11.7, C₁₃ = 7.9, C₃₃ = 24.0 and C₄₄ = 5.9 GPa.", "The longitudinal e is largest in size along any direction 54° from c, at +0.20 C/m². Of that, +0.01 comes from the electrons with the atoms held, and +0.19 from the atoms' shifts, to which the vibration at 61 cm⁻¹ (78% Ge and 22% I, by kinetic energy) gives +0.23.", "A plate's most nearly longitudinal thickness vibration has a coupling k² of up to 0.5%, with the plate's normal along any direction 37° from c. Along it, the static permittivity with the cell held is 24.9, and the stiffness against stretching is 25 GPa. A shear thickness vibration's k² is up to 2.0%, with the normal along any direction normal to c. Its motion is along (x, y, z) = (0.00, 0.00, 1.00) if the normal lies along x, with an e of 0.25 C/m² in size and a stiffness at zero field of 5.9 GPa. The static permittivity along that normal is 58.5.", "In a film that its substrate holds in the plane, the transverse coefficient e₃₁,f, which is the charge on its faces for a stretch in the plane, is up to 0.29 C/m² in size, with the film's normal along any direction 57° from c. With that normal, e₃₁,f is −0.29 C/m² for a stretch along (x, y, z) = (−0.55, 0.00, 0.84) if the normal lies between x and z, against −0.07 for one across that. Of the −0.29, −0.01 comes from the electrons with the atoms held, and −0.28 from the atoms' shifts, to which the vibration at 61 cm⁻¹ (78% Ge and 22% I, by kinetic energy) gives −0.34. The harvesting figure e₃₁,f²/ε is up to 0.25 GPa, with the normal along any direction 39° from c, where e₃₁,f is 0.25 C/m² in size and the film's relative permittivity is 27.3.", "In size, the largest longitudinal d is 16.5 pC/N, along any direction 54° from c. The largest voltage coefficient g of a plate with electrodes on its faces, which is d over the free crystal's permittivity, both along its normal, is 56.4 mV m/N, along any direction 34° from c. The largest shear coefficient of any cut is 42.6 pC/N in size, with the field along any direction normal to c, and the shear in a plane that contains the field. The hydrostatic coefficient, which is the polarisation that an equal pressure on all sides gives, is 0.7 pC/N in size. For a field along the polar axis, in whichever sense gives the larger result, the least of the three principal strain coefficients is 0.1 pC/N. That is no further from zero than its error of 0.8 pC/N, so its sign isn't settled.", "In VASP, the tensor d and the shear k² rest on a strain or a vibration so soft that a small error in the forces would change them by more than a quarter.", "The repeat of the piezoelectricity took the electronic permittivity from our DFT code, so it doesn't test that."], "run_times": {"this_calculation": ["The learned potential PET-OMat, finite-difference Hessian to precondition DFT's relaxation, 2 runs (6 atoms): 8 to 9 s each on 4 vCPUs (AMD EPYC).", "Our DFT code, r²SCAN+rVV10 finite-difference Γ-point phonons with their ground state (6 atoms, 98 k-points): 28 s on 16 vCPUs (Intel Xeon).", "Our DFT code, r²SCAN DFPT permittivity and Born charges with their ground state (6 atoms, 98 k-points, further k-points of its own for the field's response): 1.9 min on 4 vCPUs (Intel Xeon)."]}}], "notes_on_the_results": {"notes": ["Strain coefficients, for a free crystal, as calculated but too unsure to count: d₁₅ = 30.5, d₃₁ = 0.0 and d₃₃ = 0.4 pC/N.", "The longitudinal e is largest in size along any direction 54° from c, at +0.15 C/m². Of that, +0.01 comes from the electrons with the atoms held, and +0.14 from the atoms' shifts, to which the vibration at 62 cm⁻¹ (78% Ge and 22% I, by kinetic energy) gives +0.19.", "A plate's most nearly longitudinal thickness vibration has a coupling k² of up to 0.3%, with the plate's normal along any direction 37° from c. Along it, the static permittivity with the cell held is 24.2, and the stiffness against stretching is 25 GPa. A shear thickness vibration's k² is too unsure to count as a result, since a small error in the forces would change it by more than a quarter.", "In a film that its substrate holds in the plane, the transverse coefficient e₃₁,f, which is the charge on its faces for a stretch in the plane, is up to 0.22 C/m² in size, with the film's normal along any direction 56° from c. With that normal, e₃₁,f is −0.22 C/m² for a stretch along (x, y, z) = (−0.56, 0.00, 0.83) if the normal lies between x and z, against −0.05 for one across that. Of the −0.22, −0.01 comes from the electrons with the atoms held, and −0.21 from the atoms' shifts, to which the vibration at 62 cm⁻¹ (78% Ge and 22% I, by kinetic energy) gives −0.28. The harvesting figure e₃₁,f²/ε is up to 0.15 GPa, with the normal along any direction 40° from c, where e₃₁,f is 0.19 C/m² in size and the film's relative permittivity is 26.7.", "The strain coefficients d are too unsure to count one by one, since together they would change by more than a quarter with C₁₁, C₂₂, … C₆₆ each 1 GPa stiffer and the vibrations stiffer by their likely error. Most of that change comes from the elastic constants. So stiffened, the largest longitudinal d would be 8.9 pC/N and the largest shear coefficient would be 22.8 pC/N. A plate's largest voltage coefficient g is less sensitive, and is 41.8 mV m/N in size, with the field along any direction 34° from c. The hydrostatic coefficient, which is the polarisation that an equal pressure on all sides gives, is less sensitive, and is 0.5 pC/N in size. For a field along the polar axis, in whichever sense gives the larger result, the least of the three principal strain coefficients is 0.0 pC/N. That is no further from zero than its error of 0.8 pC/N, so its sign isn't settled.", "Those oversensitive figures came out as follows: the shear k² 1.2%, the largest longitudinal d 11.8 pC/N and the largest shear coefficient 30.5 pC/N.", "A run warned that its k-mesh is coarse for the Berry phase, since the states at two neighbouring points overlap by only 0.78. So e and the figures that follow from it may be off, by an amount that we haven't tested.", "The lowest vibration at Γ, at 17 cm⁻¹, is too near zero to tell whether the crystal would distort."]}, "run_times": {"this_property": ["Our DFT code, r²SCAN+rVV10 finite-difference Γ-point phonons with their ground state (6 atoms, 98 k-points): 26 s on 16 vCPUs (Intel Xeon).", "Our DFT code, r²SCAN DFPT permittivity and Born charges with their ground state (6 atoms, 98 k-points, further k-points of its own for the field's response): 43 s on 4 vCPUs (Intel Xeon).", "Our DFT code, r²SCAN+rVV10 single point with Berry-phase polarisation, 5 runs (6 atoms, 72 k-points): 6 to 9 s each on 4 vCPUs (AMD EPYC), summing to 37 s.", "Together these used 12 vCPU-minutes."]}}